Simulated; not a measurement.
{"material": "amorphous Ta₅₅Zr₃₁Ti₁₄ oxide", "family": "optical oxide films and glasses", "design": {"base": "Ta", "second": "Zr", "second_percent": 31, "third": "Ti", "third_percent": 14, "fourth": null, "fourth_percent": 0}, "nominal_atomic_percent": {"O": 69.47, "Ta": 16.79, "Ti": 4.27, "Zr": 9.47}, "method": "One cell of this glass, which learned potentials quenched from the melt and DFT then relaxed. One cell's values scatter about the glass's. Springs kept the hot anions from pairing. So fast a quench leaves more disorder than a real glass has, and the composition may really crystallise or unmix. VASP then calculated the cells in r²SCAN+rVV10 at one k-point, without spin. A cell counts as relaxed if no force is over 0.15 eV/Å. A learned potential proposes how the ions follow a strain or a field, and directions in which it slides are pinned. That can leave one cell's modulus a fifth too high. The moduli are Voigt's averages, an upper bound. Neighbours are counted within 1.32 times the cation's usual distance to its three nearest anions, and their means are over the cations. The mean bond length averages each kind of bond's median. The formation energy is from the elements' crystals and molecules, whose runs had their own cutoff and k-meshes, with no correction. The electrons' responses are plain r²SCAN's. The spectrum is of independent electrons on a finer mesh, with the empty bands raised by HSE06's shift. Tauc's line is fitted where α is 30,000 to 200,000 per cm, and no gap is given where it ends well below the cells' lowest transitions. The index is at 633 nm, from ε∞ in a finite field, with that spectrum's dispersion.", "check_against_measurements": {"summary": "Against measurements on dense films and bulk glasses of oxides and oxynitrides, this method's mean error, and its root-mean-square error in a change, were: density 1% low and 5% (45 cases); Young's modulus 18% low and 21% (29 cases); index 1% high and 3% (34 cases); dielectric constant κ 3% low and 37% (76 cases); Tauc gap 13% low and 23% (31 cases, and 1 with no value). Over amorphous materials of all sorts, they were 1% high and 2% for 50 bond lengths, and 1% high and 13% for 53 coordination numbers. No formation energy or thermal conductivity was compared.", "properties": {"density": {"bar": "met", "least_change_taken_as_resolved": "12%"}, "Young's modulus": {"bar": "missed, with an error in a change of 21% (23% among films), against a bar of 11% and 64% for predicting no change", "least_change_taken_as_resolved": "26%"}, "refractive index": {"bar": "missed, with an error in a change of 4.1% among films, against a bar of 3.5% and 19% for predicting no change", "least_change_taken_as_resolved": "7%"}, "dielectric constant κ": {"bar": "missed, with an error in a change of 37% (45% among films), against a bar of 15% and 90% for predicting no change", "least_change_taken_as_resolved": "57%"}, "Tauc gap": {"bar": "missed, with an error in a change of 23%, against a bar of 9% and 39% for predicting no change", "least_change_taken_as_resolved": "26%"}, "mean bond length": {"bar": "missed, with an error in a change of 2.7% among films, against a bar of 2% and 22% for predicting no change", "least_change_taken_as_resolved": "4%"}, "mean coordination number": {"bar": "missed, with an error in a change of 13% (15% among films), against a bar of 10% and 69% for predicting no change", "least_change_taken_as_resolved": "17%"}}}, "known_limit": "In the comparison with measurements, five of nine films with much La or Zr had a calculated κ of 1.6 to 1.8 times the measured one, though two of LaLuO₃ had a third too little. So a rise in κ that comes from adding either may not be real.", "atoms_in_the_cell": {"O": 68, "Ta": 16, "Ti": 5, "Zr": 9}, "density_g_per_cm3": 6.95, "youngs_modulus_gpa": 123.174, "mean_coordination": 6.033, "mean_bond_length_angstrom": 2.02, "formation_energy_ev_per_atom": -3.257, "bulk_modulus_gpa": 112.708, "shear_modulus_gpa": 46.733, "failures": [], "structure_from_the_learned_potential": {"cubic_cell_side_angstrom": 10.714, "positions_angstrom": {"O": [[3.9, 10.291, 6.63], [10.293, 3.523, 2.397], [0.046, 4.865, 5.305], [3.649, 3.911, 10.671], [7.262, 6.671, 3.945], [3.668, 1.54, 3.184], [4.625, 6.896, 3.252], [6.309, 0.005, 5.56], [4.369, 4.459, 2.291], [2.127, 5.955, 3.233], [9.386, 7.51, 6.065], [4.91, 10.16, 3.231], [7.278, 9.023, 7.288], [1.576, 5.678, 10.136], [3.055, 3.064, 7.201], [7.284, 7.075, 9.639], [1.853, 3.773, 1.844], [5.652, 4.577, 4.612], [0.677, 10.303, 5.467], [7.519, 2.308, 6.867], [9.304, 4.677, 0.037], [1.58, 7.329, 6.147], [8.931, 6.97, 1.027], [10.076, 6.056, 3.241], [9.388, 1.551, 1.342], [7.55, 0.725, 10.486], [5.38, 8.232, 5.202], [3.234, 5.23, 5.76], [6.465, 7.28, 1.591], [5.63, 4.253, 7.409], [7.113, 4.25, 9.458], [2.645, 8.934, 3.911], [10.54, 9.047, 7.586], [1.845, 3.364, 4.485], [6.689, 1.911, 3.278], [0.982, 0.508, 2.816], [4.726, 2.079, 5.661], [3.849, 7.646, 6.898], [5.754, 9.588, 0.375], [8.283, 4.044, 4.259], [3.86, 0.093, 9.627], [9.033, 9.046, 9.797], [9.076, 0.559, 8.399], [0.522, 3.053, 10.26], [5.647, 5.592, 0.029], [2.06, 8.575, 9.235], [5.131, 8.361, 8.793], [5.059, 2.338, 9.122], [7.949, 9.61, 3.493], [1.201, 5.091, 7.743], [0.415, 2.333, 6.668], [0.403, 0.354, 10.507], [5.92, 0.212, 8.175], [5.201, 1.787, 0.919], [3.815, 7.309, 0.427], [9.721, 9.579, 1.643], [7.261, 4.553, 1.865], [9.505, 3.818, 8.185], [9.026, 10.703, 5.846], [1.868, 0.574, 8.284], [7.943, 5.54, 6.84], [2.678, 9.73, 1.104], [9.965, 6.48, 8.927], [2.404, 1.559, 0.854], [1.105, 7.312, 1.344], [3.916, 5.678, 8.705], [10.531, 8.503, 3.904], [9.338, 1.689, 4.023]], "Ta": [[5.706, 0.624, 10.209], [0.815, 4.635, 3.491], [2.76, 10.42, 2.795], [5.89, 5.497, 3.019], [5.283, 9.058, 6.962], [3.712, 2.753, 1.604], [7.727, 5.672, 0.269], [8.387, 2.784, 2.944], [9.283, 10.579, 0.014], [10.247, 7.678, 2.121], [0.564, 2.198, 1.148], [1.455, 3.786, 6.329], [5.034, 4.331, 9.371], [5.536, 7.757, 10.518], [10.653, 4.784, 9.38], [7.659, 0.45, 7.031]], "Ti": [[4.573, 3.934, 5.985], [2.16, 10.172, 9.986], [7.756, 3.961, 7.709], [5.442, 1.004, 4.265], [0.254, 8.481, 5.83]], "Zr": [[8.794, 5.862, 5.032], [8.805, 7.857, 8.119], [2.672, 5.852, 1.088], [3.813, 1.211, 7.754], [9.846, 10.483, 3.81], [6.329, 8.601, 3.341], [2.396, 6.829, 8.174], [3.396, 7.232, 4.909], [0.099, 0.409, 7.267]]}}, "structure_relaxed_by_dft": {"cubic_cell_side_angstrom": 10.641, "positions_angstrom": {"O": [[3.866, 10.23, 6.546], [10.197, 3.46, 2.423], [10.639, 4.803, 5.308], [3.632, 3.846, 10.633], [7.226, 6.723, 3.86], [3.607, 1.548, 3.235], [4.564, 6.896, 3.0], [6.235, 10.629, 5.514], [4.378, 4.382, 2.337], [2.181, 5.857, 3.284], [9.343, 7.5, 5.976], [4.816, 10.125, 3.151], [7.234, 8.928, 7.182], [1.506, 5.497, 10.296], [3.032, 3.052, 7.228], [7.194, 6.958, 9.486], [1.84, 3.654, 1.91], [5.488, 4.82, 4.661], [0.754, 10.3, 5.429], [7.506, 2.293, 6.779], [9.211, 4.517, 0.115], [1.605, 7.335, 6.022], [8.975, 6.869, 0.952], [10.064, 6.027, 3.253], [9.321, 1.371, 1.559], [7.533, 0.831, 10.418], [5.319, 8.208, 4.991], [3.097, 5.206, 5.86], [6.53, 7.17, 1.497], [5.601, 4.251, 7.367], [7.057, 4.202, 9.405], [2.591, 8.839, 3.875], [10.506, 8.954, 7.529], [1.837, 3.32, 4.536], [6.564, 1.952, 3.27], [0.962, 0.56, 2.769], [4.709, 2.126, 5.633], [3.926, 7.528, 6.757], [5.808, 9.483, 0.43], [8.075, 4.097, 4.227], [3.867, 0.053, 9.583], [8.863, 8.95, 9.693], [9.022, 0.528, 8.358], [0.473, 2.924, 10.229], [5.573, 5.547, 0.066], [2.064, 8.491, 9.134], [5.087, 8.379, 8.673], [5.057, 2.304, 9.077], [7.797, 9.735, 3.288], [1.182, 5.108, 7.786], [0.395, 2.328, 6.714], [0.4, 0.303, 10.44], [5.922, 0.22, 8.106], [5.173, 1.711, 0.946], [3.786, 7.314, 0.341], [9.682, 9.457, 1.55], [7.196, 4.493, 1.828], [9.439, 3.777, 8.159], [8.984, 10.534, 5.769], [1.884, 0.554, 8.263], [7.931, 5.583, 6.855], [2.655, 9.62, 1.11], [9.848, 6.393, 8.97], [2.414, 1.485, 0.856], [1.223, 7.312, 1.418], [3.86, 5.656, 8.696], [10.358, 8.548, 3.841], [9.189, 1.756, 4.168]], "Ta": [[5.694, 0.596, 10.142], [0.816, 4.556, 3.504], [2.756, 10.336, 2.785], [5.888, 5.511, 2.954], [5.276, 9.0, 6.79], [3.699, 2.711, 1.613], [7.684, 5.623, 0.243], [8.294, 2.777, 2.965], [9.192, 10.488, 10.574], [10.226, 7.624, 2.091], [0.572, 2.101, 1.217], [1.421, 3.794, 6.372], [4.994, 4.293, 9.314], [5.504, 7.701, 10.352], [10.59, 4.709, 9.441], [7.635, 0.427, 6.942]], "Ti": [[4.51, 3.966, 5.973], [2.157, 10.078, 9.923], [7.735, 3.936, 7.657], [5.351, 1.031, 4.247], [0.276, 8.513, 5.734]], "Zr": [[8.723, 5.87, 4.993], [8.743, 7.713, 8.009], [2.754, 5.849, 1.155], [3.805, 1.197, 7.717], [9.695, 10.511, 3.602], [6.261, 8.598, 3.115], [2.424, 6.829, 7.992], [3.395, 7.123, 4.772], [0.133, 0.395, 7.224]]}}, "run_times": ["melt and quench on the learned potential PET-MAD-S 1.6 (with VASP's single points, to correct its pressure), 6 runs (98 to 102 atoms): 5,520 to 7,602 s each on 4 vCPUs (AMD EPYC).", "r²SCAN+rVV10 relaxation in VASP, 6 runs (98 to 102 atoms): 397 to 1,323 s each on 16 vCPUs (AMD EPYC, Intel Xeon).", "r²SCAN response to a field in VASP, 4 runs (98 to 102 atoms): 1,607 to 2,631 s each on 16 vCPUs (AMD EPYC).", "r²SCAN+rVV10 force constants in VASP, 4 runs (98 to 102 atoms): 712 to 966 s each on 16 vCPUs (AMD EPYC, Intel Xeon).", "r²SCAN+rVV10 elastic constants in VASP, 5 runs (98 to 102 atoms): 1,263 to 1,555 s each on 16 vCPUs (AMD EPYC, Intel Xeon).", "HSE06 levels in VASP, 4 runs (98 to 102 atoms): 168 to 308 s each on 16 vCPUs (AMD EPYC, Intel Xeon).", "r²SCAN optical spectrum in VASP, 4 runs (98 to 102 atoms): 685 to 1,333 s each on 16 vCPUs (AMD EPYC, Intel Xeon).", "r²SCAN+rVV10 elastic constants in VASP, with no result: 1,110 s on 16 vCPUs (AMD EPYC)."]}